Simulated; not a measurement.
{"material": "amorphous SiO₂/largely crystalline HfO₂ with an oxide layer of 50% La and 50% Ra", "family": "dipole layers between amorphous silica and largely crystalline hafnia", "design": {"dopant": "La", "codopant": "Ra", "share": 50}, "added_cations_1e14_per_cm2": {"La": 3.63, "Ra": 3.63}, "method": "Learned potentials made this structure. NEP89 quenched the two films, and PET-MAD relaxed them, and then, with every mass set to 25 u, melted the middle of the stack at 5000 K, held it at 3200 K for 4.5 ps, cooled it to 1400 K in 9 ps and then to 100 K, and relaxed it. r²SCAN at 500 eV (PAW, Γ point, dipole correction) then relaxed it for up to 12 steps, towards 0.12 eV/Å. Atoms tagged 0 stayed where the potentials put them, and those tagged 2 moved as one body. The undoped stacks' and crystalline oxides' values were calculated beforehand in the DFT code, with the same PAW files. A threshold shift is the vacuum step of a blank, which is the same stack with a layer of HfO₂, less this stack's.", "check_against_measurements": "This method missed its check: for six elements, differences between mean shifts were 0.32 V off, where 0.25 was allowed and predicting no change gives 0.44. That supports a large change's direction, and not its size. The other quantities are unchecked. No measured shift was compared for Ra.", "limits": "There is no silicon channel, gate metal or fixed charge, and the layer was put at the interface by hand. The potentials have no explicit long-range electrostatics. PET-MAD's energies favour large dipoles more than r²SCAN's do, so it probably exaggerates differences between layers. The slab's free faces can set its gap. The melt's height is fixed by an assumed volume for each oxide, which the added thickness mostly repeats.", "note": "This is one small glass. Its step scatters from glass to glass by 0.6 to 1.2 V, depending on the layer, so only the mean of many is a prediction. A state's shares are as the DFT code divides it among the atoms, and another division would give other shares.", "zero_of_the_shifts": "The blank only adds HfO₂ to HfO₂, which should shift nothing, yet its vacuum step lies 0.26 ± 0.05 V from that of the stack with no layer, for an unknown cause. So the zero of these shifts is unsure by about that much, and those from the blank were mostly more negative than the measured ones.", "threshold_shift_of_all_cells_V": {"mean": -1.103, "standard_error": 0.084, "cells": 127, "mean_from_the_stack_with_no_layer": -0.842}, "r2SCAN": {"vacuum_step_hafnia_less_silica_eV": 0.919, "slab_gap_eV": 2.012, "highest_filled_state_shares": {"Si": 0.0, "O": 0.93, "Hf": 0.05, "Ra": 0.01, "La": 0.01}, "lowest_empty_state_shares": {"Si": 0.44, "O": 0.55, "Hf": 0.0, "Ra": 0.0, "La": 0.0}, "threshold_shift_V": -2.546, "largest_force_left_eV_per_angstrom": 0.107, "dopants": {"La": {"effective_coordination_number": 6.08, "oxygen_bond_angstrom": 2.463, "share_of_its_oxygens_on_Si": 0.57, "share_of_its_oxygens_on_Hf": 0.62}, "Ra": {"effective_coordination_number": 6.27, "oxygen_bond_angstrom": 2.843, "share_of_its_oxygens_on_Si": 0.21, "share_of_its_oxygens_on_Hf": 0.83}}, "Si_O_Si_bridges": 41, "oxygens_on_one_Si": 13, "O_O_bonds": 0}, "structure_from_the_learned_potentials": {"cell_angstrom": [10.5, 10.5, 30.0], "elements": "Si Si O O Si O O Si O Si Si Si O O O O Si Si O O O O Si O O O O O Si O Si O O O O O Si O Si O Si O O O O O O O O O Si O Si Si Si Si O Si O O O O O Si Si O O O O O O Si O O O O O O Hf O O O O O Hf O O Hf O Hf O O Hf O O O Hf Hf O Hf Hf O O Hf O O O O Hf Hf O Hf Hf Hf O O O O Hf O O O O O O O Hf O Hf Hf O O Hf O O O O Hf Hf Hf O Hf O O Ra O Ra O La O Ra O La Ra La O O O La O O O", "tags": "100111101110010111010010101001011010100111000111111010001110000100111010112212212112222221111121121222211212222121211112221111112122212121211122111111111111111111", "positions_angstrom": [[6.49, 5.094, 13.636], [10.06, 7.42, 6.3], [2.42, 7.739, 7.439], [3.535, 8.254, 9.797], [7.876, 7.965, 13.815], [0.69, 3.154, 9.563], [5.795, 5.171, 15.08], [6.4, 3.985, 6.847], [6.74, 0.386, 10.979], [1.939, 10.226, 12.12], [0.316, 5.493, 16.584], [7.18, 6.887, 5.994], [9.618, 8.591, 7.352], [5.275, 0.235, 13.059], [2.889, 2.609, 8.363], [2.879, 8.922, 12.26], [0.081, 4.203, 10.62], [7.947, 3.674, 9.472], [6.654, 5.325, 5.904], [3.477, 6.511, 11.646], [2.307, 5.9, 5.643], [6.117, 7.909, 5.263], [4.248, 1.496, 12.769], [0.992, 3.598, 6.837], [4.231, 4.28, 9.985], [8.722, 7.001, 5.434], [7.536, 9.221, 12.791], [6.251, 1.048, 8.411], [8.091, 9.01, 7.717], [5.43, 4.94, 12.402], [3.432, 8.661, 8.289], [1.197, 10.215, 10.57], [0.902, 10.218, 13.28], [0.709, 1.144, 8.284], [8.325, 2.038, 9.541], [4.889, 4.062, 7.416], [2.08, 5.745, 12.026], [2.571, 5.163, 8.117], [4.986, 8.916, 5.888], [2.501, 4.397, 12.798], [1.581, 0.168, 9.132], [9.431, 7.749, 14.021], [0.806, 8.001, 5.396], [0.138, 6.085, 7.061], [6.625, 2.439, 6.266], [3.855, 2.184, 14.154], [10.23, 3.6, 12.051], [1.107, 6.675, 12.879], [1.186, 5.389, 10.685], [9.178, 4.627, 9.89], [5.301, 3.927, 11.165], [2.778, 10.134, 8.282], [3.86, 8.016, 11.35], [1.266, 2.675, 8.172], [3.678, 4.028, 8.483], [6.469, 0.862, 6.786], [6.761, 3.841, 10.513], [6.21, 9.822, 12.089], [4.978, 2.462, 11.73], [7.447, 4.266, 8.046], [7.717, 10.283, 6.73], [4.834, 8.659, 7.495], [3.55, 8.438, 5.202], [7.378, 0.692, 9.533], [1.484, 5.181, 6.891], [7.299, 7.582, 7.48], [2.926, 0.987, 11.957], [8.073, 9.743, 9.171], [7.604, 3.917, 13.684], [5.354, 0.035, 5.861], [7.075, 8.31, 15.158], [2.321, 7.546, 5.824], [10.062, 4.538, 20.32], [6.071, 5.803, 19.018], [3.665, 4.425, 24.747], [6.111, 7.919, 24.795], [10.134, 1.157, 20.632], [6.43, 6.168, 22.983], [7.547, 0.92, 23.262], [1.956, 2.617, 19.246], [3.71, 6.164, 22.786], [3.195, 8.446, 16.144], [2.075, 8.465, 21.118], [8.964, 9.667, 22.786], [7.548, 4.419, 23.269], [8.918, 7.92, 24.743], [3.664, 0.92, 24.738], [2.299, 7.917, 23.264], [6.106, 0.915, 24.788], [2.816, 4.19, 18.109], [5.299, 0.582, 16.666], [2.26, 0.826, 21.19], [0.465, 9.805, 20.803], [0.202, 9.536, 16.258], [8.912, 0.922, 24.739], [0.758, 9.884, 18.843], [3.66, 9.631, 20.671], [10.212, 6.167, 24.372], [3.334, 3.521, 16.334], [2.299, 4.419, 23.269], [4.964, 9.665, 24.366], [6.429, 2.67, 22.98], [1.184, 9.668, 22.985], [4.026, 7.889, 17.806], [7.465, 2.022, 19.552], [6.11, 4.414, 24.798], [3.323, 6.06, 18.233], [8.958, 2.673, 22.786], [4.961, 6.166, 24.374], [2.296, 0.919, 23.267], [3.709, 2.675, 22.788], [8.974, 6.29, 20.461], [7.55, 7.917, 23.268], [3.722, 2.559, 20.639], [1.18, 6.167, 22.977], [8.802, 6.812, 18.522], [7.718, 1.107, 15.602], [4.802, 7.988, 20.429], [6.453, 3.672, 19.445], [8.916, 4.425, 24.744], [3.712, 9.665, 22.782], [1.179, 2.668, 22.977], [4.515, 3.084, 18.752], [8.342, 9.724, 17.707], [0.83, 4.348, 17.587], [9.846, 8.237, 20.319], [0.577, 2.949, 20.799], [0.723, 2.528, 14.829], [10.211, 9.667, 24.373], [5.638, 6.206, 20.904], [0.861, 7.915, 24.794], [0.855, 0.919, 24.796], [4.961, 2.668, 24.373], [7.356, 7.499, 21.151], [0.859, 4.415, 24.794], [5.001, 4.192, 20.938], [3.668, 7.918, 24.737], [10.06, 8.589, 17.922], [10.21, 2.668, 24.371], [2.26, 3.614, 14.619], [4.818, 0.844, 20.667], [6.848, 9.922, 16.369], [6.435, 9.666, 22.975], [8.958, 6.17, 22.786], [2.497, 0.522, 16.906], [2.268, 4.038, 21.224], [6.996, 9.904, 19.917], [7.469, 4.837, 20.987], [1.278, 8.141, 14.811], [7.084, 3.806, 17.485], [9.306, 1.38, 13.456], [5.935, 8.319, 17.518], [9.677, 5.309, 13.657], [9.293, 2.115, 17.728], [5.813, 2.711, 15.878], [7.356, 6.489, 13.274], [1.257, 5.362, 15.209], [9.307, 5.258, 16.027], [7.155, 6.192, 16.972], [3.506, 9.57, 18.692], [0.575, 7.028, 17.032], [5.376, 8.53, 11.569]]}, "structure_after_r2SCAN": {"cell_angstrom": [10.5, 10.5, 30.0], "elements": "Si Si O O Si O O Si O Si Si Si O O O O Si Si O O O O Si O O O O O Si O Si O O O O O Si O Si O Si O O O O O O O O O Si O Si Si Si Si O Si O O O O O Si Si O O O O O O Si O O O O O O Hf O O O O O Hf O O Hf O Hf O O Hf O O O Hf Hf O Hf Hf O O Hf O O O O Hf Hf O Hf Hf Hf O O O O Hf O O O O O O O Hf O Hf Hf O O Hf O O O O Hf Hf Hf O Hf O O Ra O Ra O La O Ra O La Ra La O O O La O O O", "tags": "100111101110010111010010101001011010100111000111111010001110000100111010112212212112222221111121121222211212222121211112221111112122212121211122111111111111111111", "positions_angstrom": [[6.31, 5.17, 13.738], [10.06, 7.42, 6.3], [2.42, 7.739, 7.439], [3.528, 8.233, 9.788], [7.648, 8.079, 14.009], [0.692, 3.211, 9.55], [5.573, 5.178, 15.157], [6.4, 3.985, 6.847], [6.638, 0.376, 10.996], [1.781, 10.314, 12.181], [-0.003, 5.68, 16.71], [7.18, 6.887, 5.994], [9.618, 8.591, 7.352], [5.083, 0.338, 13.092], [2.889, 2.609, 8.363], [2.767, 9.042, 12.229], [0.025, 4.196, 10.677], [7.891, 3.67, 9.512], [6.654, 5.325, 5.904], [3.314, 6.59, 11.714], [2.307, 5.9, 5.643], [6.117, 7.909, 5.263], [4.069, 1.634, 12.878], [0.992, 3.598, 6.837], [4.202, 4.323, 9.973], [8.722, 7.001, 5.434], [7.339, 9.336, 12.962], [6.251, 1.048, 8.411], [8.091, 9.01, 7.717], [5.334, 5.012, 12.416], [3.432, 8.661, 8.289], [1.165, 10.274, 10.574], [0.675, 10.246, 13.272], [0.709, 1.144, 8.284], [8.263, 2.031, 9.572], [4.889, 4.062, 7.416], [1.903, 5.856, 12.141], [2.571, 5.163, 8.117], [4.986, 8.916, 5.888], [2.307, 4.532, 12.953], [1.568, 0.159, 9.136], [9.205, 7.804, 14.138], [0.806, 8.001, 5.396], [0.138, 6.085, 7.061], [6.625, 2.439, 6.266], [3.716, 2.358, 14.258], [10.111, 3.609, 12.089], [0.932, 6.811, 12.962], [1.07, 5.432, 10.774], [9.135, 4.606, 9.892], [5.222, 3.971, 11.21], [2.778, 10.134, 8.282], [3.739, 8.076, 11.391], [1.266, 2.675, 8.172], [3.678, 4.028, 8.483], [6.469, 0.862, 6.786], [6.668, 3.84, 10.51], [6.049, 9.905, 12.18], [4.815, 2.528, 11.77], [7.447, 4.266, 8.046], [7.717, 10.283, 6.73], [4.834, 8.659, 7.495], [3.55, 8.438, 5.202], [7.328, 0.682, 9.583], [1.484, 5.181, 6.891], [7.299, 7.582, 7.48], [2.714, 1.128, 12.111], [8.037, 9.743, 9.168], [7.492, 4.066, 13.69], [5.354, 0.035, 5.861], [6.913, 8.49, 15.37], [2.321, 7.546, 5.824], [9.73, 4.846, 20.611], [5.819, 6.101, 19.316], [3.337, 4.763, 25.038], [5.783, 8.257, 25.086], [9.821, 1.457, 20.897], [6.102, 6.505, 23.274], [7.219, 1.258, 23.554], [1.632, 2.944, 19.524], [3.382, 6.502, 23.078], [2.828, 8.693, 16.374], [1.754, 8.805, 21.403], [8.636, 10.005, 23.077], [7.22, 4.756, 23.56], [8.59, 8.258, 25.035], [3.336, 1.258, 25.029], [1.971, 8.254, 23.556], [5.778, 1.253, 25.079], [2.495, 4.428, 18.316], [4.945, 0.715, 16.953], [1.933, 1.156, 21.479], [0.146, 10.094, 21.03], [-0.189, 9.742, 16.404], [8.584, 1.26, 25.03], [0.337, 10.178, 19.046], [3.366, 9.949, 20.932], [9.884, 6.505, 24.663], [3.049, 3.689, 16.557], [1.971, 4.757, 23.56], [4.636, 10.003, 24.657], [6.101, 3.008, 23.272], [0.856, 10.006, 23.276], [3.665, 8.163, 18.038], [7.155, 2.347, 19.859], [5.782, 4.752, 25.089], [3.017, 6.295, 18.398], [8.63, 3.011, 23.078], [4.633, 6.504, 24.665], [1.968, 1.257, 23.558], [3.381, 3.013, 23.079], [8.639, 6.605, 20.714], [7.222, 8.255, 23.559], [3.391, 2.881, 20.92], [0.852, 6.505, 23.269], [8.506, 7.059, 18.744], [7.32, 1.284, 15.831], [4.509, 8.317, 20.737], [6.132, 3.972, 19.738], [8.588, 4.763, 25.035], [3.384, 10.003, 23.073], [0.851, 3.006, 23.268], [4.197, 3.394, 19.026], [7.987, 9.949, 17.96], [0.51, 4.595, 17.776], [9.519, 8.513, 20.616], [0.242, 3.261, 21.098], [0.591, 2.653, 15.005], [9.883, 10.005, 24.665], [5.334, 6.525, 21.191], [0.533, 8.253, 25.085], [0.527, 1.257, 25.087], [4.633, 3.006, 24.664], [7.045, 7.807, 21.442], [0.531, 4.753, 25.086], [4.667, 4.516, 21.222], [3.34, 8.256, 25.028], [9.708, 8.843, 18.092], [9.882, 3.006, 24.662], [2.085, 3.771, 14.793], [4.49, 1.166, 20.928], [6.51, 10.085, 16.613], [6.107, 10.004, 23.266], [8.63, 6.508, 23.077], [2.098, 0.8, 17.156], [1.926, 4.353, 21.523], [6.781, 10.218, 20.281], [7.139, 5.147, 21.303], [0.969, 8.319, 14.996], [6.756, 4.065, 17.761], [9.09, 1.471, 13.778], [5.572, 8.46, 17.657], [9.488, 5.402, 13.733], [9.01, 2.331, 18.02], [5.48, 2.839, 16.234], [7.074, 6.638, 13.453], [0.979, 5.508, 15.356], [9.008, 5.399, 16.118], [6.856, 6.365, 17.209], [3.088, 9.791, 18.976], [0.183, 7.238, 17.132], [5.25, 8.603, 11.628]]}, "run_times": ["melt and quench of 2 cells with the learned potential PET-MAD, 64 runs (162 atoms): 2,928 to 5,736 s each on 4 vCPUs (AMD EPYC, Intel Xeon).", "r²SCAN relaxation, 128 runs (162 atoms): 255 to 2,929 s each on 16 vCPUs (AMD EPYC, Intel Xeon).", "HSE06 single point, 4 runs (162 atoms): 498 to 577 s each on 16 vCPUs (AMD EPYC)."]}